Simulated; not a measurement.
{"material": "amorphous Zr₀.₈Al₀.₂O₁.₉ on 4H-SiC", "family": "amorphous insulators on GaN and silicon carbide", "design": {"channel": "4H-SiC", "host": "Zr", "guest": "Al", "share": 0.2, "nitrogen": 0}, "what": "one periodic stack of amorphous Zr₀.₈Al₀.₂O₁.₉ and 4H-SiC(0001), with two interfaces", "formula": "Al6Zr24C120H24O69Si120", "method": "Quenched from the melt with the learned potential PET-MAD, and partly relaxed in r²SCAN with the channel's inner planes held. The barriers use this stack's line-up, HSE06 edges for the channel, and dielectric-dependent PBE0 edges for the vibrating glass. The channel is two mirrored halves, whose backs are capped with hydrogen and face each other across a gap.", "check_against_measurements": {"summary": "Barriers for holes were compared with 18 photoemission values from three groups, mostly of simple oxides on GaN. A change of insulator within one group's values was 0.63 eV off, against 1.03 eV for predicting no change, but among the metal oxides alone it was hardly better than predicting no change. Barriers for electrons failed the same check (1.6 eV off, no better than no change), and oxynitrides, the interface's own dipole and the other properties are unchecked.", "properties": {"barrier for holes": {"bar": "missed, with an error in a change of 0.63 eV, where 0.5 was allowed and predicting no change gives 1.03", "least_change_taken_as_resolved": "0.65 eV"}}, "failed": {"barrier for electrons": "an error in a change of 1.63 eV, against a bar of 0.50 and 1.60 for predicting no change"}}, "known_limit": "Against 12 measured cases on GaN and SiC, ten of this method's conduction edges were within about 0.8 eV, as often high as low. MgO's was about 3 eV too low, and that of an oxide of Al and Ti 1.5 eV too high. So a change in the barrier for electrons between insulators was no better than predicting none.", "caveats": ["By our own rule, a cell is partly crystallised if its cations' strongest Bragg peak is over half a perfect crystal's. Glassy ones have 0.15 to 0.4 of it, and some lie between.", "The hybrid's gaps of these glasses can miss those of real films by about 2 eV either way. Silica's is 9.9 eV against a measured 8.9 (Afanas'ev and Stesmans, 2000), and MgO's barriers on GaN are 2.3 eV for holes and 0.1 for electrons, against a measured 1.2 and 2.8 (Supardan and colleagues, 2019)."], "quench_ps": 13.8, "partly_crystallised": false, "strongest_bragg_peak_of_the_cations": 0.303, "barriers_ev": {"electrons": 0.458, "holes": 2.202}, "r2scan_gap_at_one_k_point_ev": 2.741, "largest_force_left_ev_angstrom": 0.092, "structure_from_learned_potential": {"lattice_angstrom": [[9.228, 5.328, 0.0], [-9.228, 5.328, 0.0], [0.0, 0.0, 42.517]], "sites_fractional": [["Si", 0.002, 0.5032, 0.6428], ["Si", 0.1675, 0.8329, 0.6432], ["Si", 0.005, 0.0027, 0.6441], ["Si", 0.1672, 0.3349, 0.645], ["Si", 0.3342, 0.6685, 0.6437], ["Si", 0.3382, 0.1676, 0.6461], ["Si", 0.4978, 0.5, 0.6473], ["Si", 0.6738, 0.8399, 0.6478], ["Si", 0.5011, 0.0001, 0.6449], ["Si", 0.6643, 0.3313, 0.6424], ["Si", 0.8318, 0.6625, 0.6435], ["Si", 0.832, 0.1691, 0.6448], ["C", 0.1679, 0.6681, 0.6284], ["C", 0.3344, 0.0005, 0.63], ["C", 0.171, 0.1687, 0.6305], ["C", 0.3337, 0.5005, 0.6303], ["C", 0.5046, 0.835, 0.6309], ["C", 0.4991, 0.3355, 0.63], ["C", 0.6659, 0.6679, 0.632], ["C", 0.8377, 0.0035, 0.6304], ["C", 0.6656, 0.1657, 0.6288], ["C", 0.8328, 0.4984, 0.6287], ["C", 0.9989, 0.8328, 0.6298], ["C", 0.0005, 0.3347, 0.63], ["Si", 0.167, 0.6669, 0.5847], ["Si", 0.3338, 0.0004, 0.5855], ["Si", 0.1677, 0.1671, 0.5857], ["Si", 0.3336, 0.4998, 0.5857], ["Si", 0.5014, 0.8338, 0.586], ["Si", 0.4992, 0.3338, 0.5856], ["Si", 0.6659, 0.667, 0.5864], ["Si", 0.8338, 0.0004, 0.5858], ["Si", 0.6663, 0.1661, 0.585], ["Si", 0.8331, 0.4996, 0.5847], ["Si", 0.9995, 0.8334, 0.5852], ["Si", 0.0, 0.3333, 0.5854], ["C", 0.1667, 0.5, 0.5706], ["C", 0.3333, 0.8333, 0.5706], ["C", 0.1667, 1.0, 0.5706], ["C", 0.3333, 0.3333, 0.5706], ["C", 0.5, 0.6667, 0.5706], ["C", 0.5, 0.1667, 0.5706], ["C", 0.6667, 0.5, 0.5706], ["C", 0.8333, 0.8333, 0.5706], ["C", 0.6667, 1.0, 0.5706], ["C", 0.8333, 0.3333, 0.5706], ["C", 0.0, 0.6667, 0.5706], ["C", 0.0, 0.1667, 0.5706], ["Si", 0.1667, 0.5, 0.5261], ["Si", 0.3333, 0.8333, 0.5261], ["Si", 0.1667, 1.0, 0.5261], ["Si", 0.3333, 0.3333, 0.5261], ["Si", 0.5, 0.6667, 0.5261], ["Si", 0.5, 0.1667, 0.5261], ["Si", 0.6667, 0.5, 0.5261], ["Si", 0.8333, 0.8333, 0.5261], ["Si", 0.6667, 1.0, 0.5261], ["Si", 0.8333, 0.3333, 0.5261], ["Si", 0.0, 0.6667, 0.5261], ["Si", 0.0, 0.1667, 0.5261], ["C", 0.1667, 0.6667, 0.5113], ["C", 0.3333, 0.0, 0.5113], ["C", 0.1667, 0.1667, 0.5113], ["C", 0.3333, 0.5, 0.5113], ["C", 0.5, 0.8333, 0.5113], ["C", 0.5, 0.3333, 0.5113], ["C", 0.6667, 0.6667, 0.5113], ["C", 0.8333, 0.0, 0.5113], ["C", 0.6667, 0.1667, 0.5113], ["C", 0.8333, 0.5, 0.5113], ["C", 0.0, 0.8333, 0.5113], ["C", 0.0, 0.3333, 0.5113], ["Si", 0.1667, 0.6667, 0.4669], ["Si", 0.3333, 0.0, 0.4669], ["Si", 0.1667, 0.1667, 0.4669], ["Si", 0.3333, 0.5, 0.4669], ["Si", 0.5, 0.8333, 0.4669], ["Si", 0.5, 0.3333, 0.4669], ["Si", 0.6667, 0.6667, 0.4669], ["Si", 0.8333, 0.0, 0.4669], ["Si", 0.6667, 0.1667, 0.4669], ["Si", 0.8333, 0.5, 0.4669], ["Si", 0.0, 0.8333, 0.4669], ["Si", 0.0, 0.3333, 0.4669], ["C", 1.0, 0.5, 0.4522], ["C", 0.1667, 0.8333, 0.4522], ["C", 0.0, 0.0, 0.4522], ["C", 0.1667, 0.3333, 0.4522], ["C", 0.3333, 0.6667, 0.4522], ["C", 0.3333, 0.1667, 0.4522], ["C", 0.5, 0.5, 0.4522], ["C", 0.6667, 0.8333, 0.4522], ["C", 0.5, 1.0, 0.4522], ["C", 0.6667, 0.3333, 0.4522], ["C", 0.8333, 0.6667, 0.4522], ["C", 0.8333, 0.1667, 0.4522], ["Si", 1.0, 0.5, 0.4077], ["Si", 0.1667, 0.8333, 0.4077], ["Si", 0.0, 0.0, 0.4077], ["Si", 0.1667, 0.3333, 0.4077], ["Si", 0.3333, 0.6667, 0.4077], ["Si", 0.3333, 0.1667, 0.4077], ["Si", 0.5, 0.5, 0.4077], ["Si", 0.6667, 0.8333, 0.4077], ["Si", 0.5, 1.0, 0.4077], ["Si", 0.6667, 0.3333, 0.4077], ["Si", 0.8333, 0.6667, 0.4077], ["Si", 0.8333, 0.1667, 0.4077], ["C", 0.1667, 0.6667, 0.3928], ["C", 0.3333, 0.0, 0.3928], ["C", 0.1667, 0.1667, 0.3928], ["C", 0.3333, 0.5, 0.3928], ["C", 0.5, 0.8333, 0.3928], ["C", 0.5, 0.3333, 0.3928], ["C", 0.6667, 0.6667, 0.3928], ["C", 0.8333, 0.0, 0.3928], ["C", 0.6667, 0.1667, 0.3928], ["C", 0.8333, 0.5, 0.3928], ["C", 0.0, 0.8333, 0.3928], ["C", 0.0, 0.3333, 0.3928], ["H", 0.1667, 0.6667, 0.3677], ["H", 0.3333, 0.0, 0.3677], ["H", 0.1667, 0.1667, 0.3677], ["H", 0.3333, 0.5, 0.3677], ["H", 0.5, 0.8333, 0.3677], ["H", 0.5, 0.3333, 0.3677], ["H", 0.6667, 0.6667, 0.3677], ["H", 0.8333, 0.0, 0.3677], ["H", 0.6667, 0.1667, 0.3677], ["H", 0.8333, 0.5, 0.3677], ["H", 0.0, 0.8333, 0.3677], ["H", 0.0, 0.3333, 0.3677], ["Si", 0.9954, 0.4988, 0.9996], ["Si", 0.1678, 0.8319, 0.9984], ["Si", 0.001, 0.9996, 0.9992], ["Si", 0.1657, 0.339, 0.998], ["Si", 0.3331, 0.6665, 0.9998], ["Si", 0.333, 0.168, 0.0], ["Si", 0.5004, 0.5028, 0.0003], ["Si", 0.6689, 0.8335, 0.001], ["Si", 0.4969, 0.9979, 0.001], ["Si", 0.6648, 0.3332, 0.0001], ["Si", 0.8355, 0.6677, 0.0026], ["Si", 0.8346, 0.1672, 0.0015], ["C", 0.1648, 0.665, 0.0141], ["C", 0.3315, 0.9997, 0.0145], ["C", 0.1661, 0.1699, 0.0131], ["C", 0.3332, 0.5008, 0.0145], ["C", 0.5003, 0.8329, 0.0149], ["C", 0.4997, 0.3348, 0.0146], ["C", 0.6675, 0.6674, 0.0155], ["C", 0.835, 0.9999, 0.0151], ["C", 0.6648, 0.1662, 0.0147], ["C", 0.8313, 0.4978, 0.0154], ["C", 0.0037, 0.8352, 0.0147], ["C", 0.9996, 0.3352, 0.0148], ["Si", 0.1662, 0.6663, 0.0588], ["Si", 0.3326, 0.9996, 0.0591], ["Si", 0.1664, 0.1676, 0.0584], ["Si", 0.333, 0.4999, 0.0589], ["Si", 0.4999, 0.8331, 0.0593], ["Si", 0.5, 0.3336, 0.0591], ["Si", 0.6665, 0.6668, 0.0596], ["Si", 0.8339, 0.9999, 0.0594], ["Si", 0.6661, 0.1667, 0.0593], ["Si", 0.8331, 0.4991, 0.0595], ["Si", 0.0014, 0.8341, 0.0591], ["Si", 0.0004, 0.3341, 0.0591], ["C", 0.1667, 0.5, 0.0739], ["C", 0.3333, 0.8333, 0.0739], ["C", 0.1667, 1.0, 0.0739], ["C", 0.3333, 0.3333, 0.0739], ["C", 0.5, 0.6667, 0.0739], ["C", 0.5, 0.1667, 0.0739], ["C", 0.6667, 0.5, 0.0739], ["C", 0.8333, 0.8333, 0.0739], ["C", 0.6667, 1.0, 0.0739], ["C", 0.8333, 0.3333, 0.0739], ["C", 0.0, 0.6667, 0.0739], ["C", 0.0, 0.1667, 0.0739], ["Si", 0.1667, 0.5, 0.1184], ["Si", 0.3333, 0.8333, 0.1184], ["Si", 0.1667, 1.0, 0.1184], ["Si", 0.3333, 0.3333, 0.1184], ["Si", 0.5, 0.6667, 0.1184], ["Si", 0.5, 0.1667, 0.1184], ["Si", 0.6667, 0.5, 0.1184], ["Si", 0.8333, 0.8333, 0.1184], ["Si", 0.6667, 1.0, 0.1184], ["Si", 0.8333, 0.3333, 0.1184], ["Si", 0.0, 0.6667, 0.1184], ["Si", 0.0, 0.1667, 0.1184], ["C", 0.1667, 0.6667, 0.1333], ["C", 0.3333, 0.0, 0.1333], ["C", 0.1667, 0.1667, 0.1333], ["C", 0.3333, 0.5, 0.1333], ["C", 0.5, 0.8333, 0.1333], ["C", 0.5, 0.3333, 0.1333], ["C", 0.6667, 0.6667, 0.1333], ["C", 0.8333, 0.0, 0.1333], ["C", 0.6667, 0.1667, 0.1333], ["C", 0.8333, 0.5, 0.1333], ["C", 0.0, 0.8333, 0.1333], ["C", 0.0, 0.3333, 0.1333], ["Si", 0.1667, 0.6667, 0.1777], ["Si", 0.3333, 0.0, 0.1777], ["Si", 0.1667, 0.1667, 0.1777], ["Si", 0.3333, 0.5, 0.1777], ["Si", 0.5, 0.8333, 0.1777], ["Si", 0.5, 0.3333, 0.1777], ["Si", 0.6667, 0.6667, 0.1777], ["Si", 0.8333, 0.0, 0.1777], ["Si", 0.6667, 0.1667, 0.1777], ["Si", 0.8333, 0.5, 0.1777], ["Si", 0.0, 0.8333, 0.1777], ["Si", 0.0, 0.3333, 0.1777], ["C", 1.0, 0.5, 0.1923], ["C", 0.1667, 0.8333, 0.1923], ["C", 0.0, 0.0, 0.1923], ["C", 0.1667, 0.3333, 0.1923], ["C", 0.3333, 0.6667, 0.1923], ["C", 0.3333, 0.1667, 0.1923], ["C", 0.5, 0.5, 0.1923], ["C", 0.6667, 0.8333, 0.1923], ["C", 0.5, 1.0, 0.1923], ["C", 0.6667, 0.3333, 0.1923], ["C", 0.8333, 0.6667, 0.1923], ["C", 0.8333, 0.1667, 0.1923], ["Si", 1.0, 0.5, 0.2369], ["Si", 0.1667, 0.8333, 0.2369], ["Si", 0.0, 0.0, 0.2369], ["Si", 0.1667, 0.3333, 0.2369], ["Si", 0.3333, 0.6667, 0.2369], ["Si", 0.3333, 0.1667, 0.2369], ["Si", 0.5, 0.5, 0.2369], ["Si", 0.6667, 0.8333, 0.2369], ["Si", 0.5, 1.0, 0.2369], ["Si", 0.6667, 0.3333, 0.2369], ["Si", 0.8333, 0.6667, 0.2369], ["Si", 0.8333, 0.1667, 0.2369], ["C", 0.1667, 0.6667, 0.2517], ["C", 0.3333, 0.0, 0.2517], ["C", 0.1667, 0.1667, 0.2517], ["C", 0.3333, 0.5, 0.2517], ["C", 0.5, 0.8333, 0.2517], ["C", 0.5, 0.3333, 0.2517], ["C", 0.6667, 0.6667, 0.2517], ["C", 0.8333, 0.0, 0.2517], ["C", 0.6667, 0.1667, 0.2517], ["C", 0.8333, 0.5, 0.2517], ["C", 0.0, 0.8333, 0.2517], ["C", 0.0, 0.3333, 0.2517], ["H", 0.1667, 0.6667, 0.2769], ["H", 0.3333, 0.0, 0.2769], ["H", 0.1667, 0.1667, 0.2769], ["H", 0.3333, 0.5, 0.2769], ["H", 0.5, 0.8333, 0.2769], ["H", 0.5, 0.3333, 0.2769], ["H", 0.6667, 0.6667, 0.2769], ["H", 0.8333, 0.0, 0.2769], ["H", 0.6667, 0.1667, 0.2769], ["H", 0.8333, 0.5, 0.2769], ["H", 0.0, 0.8333, 0.2769], ["H", 0.0, 0.3333, 0.2769], ["Zr", 0.7425, 0.2892, 0.8211], ["O", 0.5037, 0.0084, 0.6834], ["Zr", 0.9535, 0.9362, 0.9165], ["O", 0.0935, 0.6656, 0.8482], ["O", 0.6586, 0.3263, 0.6809], ["Zr", 0.9231, 0.1827, 0.8738], ["O", 0.3733, 0.0739, 0.7546], ["O", 0.3445, 0.1733, 0.9617], ["O", 0.6058, 0.2797, 0.8574], ["Zr", 0.3924, 0.4564, 0.7289], ["O", 0.8383, 0.6496, 0.6823], ["O", 0.0727, 0.1352, 0.8966], ["O", 0.8753, 0.4586, 0.7922], ["O", 0.32, 0.6663, 0.6815], ["O", 0.6643, 0.3012, 0.7386], ["O", 0.1814, 0.827, 0.9598], ["Zr", 0.8008, 0.5224, 0.9314], ["Zr", 0.4937, 0.1437, 0.7142], ["Zr", 0.2919, 0.7167, 0.8298], ["O", 0.8992, 0.5631, 0.8895], ["O", 0.525, 0.8189, 0.9136], ["O", 0.5339, 0.7951, 0.816], ["O", 0.8198, 0.1937, 0.7883], ["Zr", 0.5035, 0.0568, 0.8667], ["Zr", 0.0106, 0.0949, 0.7749], ["O", 0.0633, 0.1884, 0.839], ["O", 0.8042, 0.997, 0.9039], ["O", 0.3638, 0.2443, 0.889], ["Zr", 0.312, 0.8051, 0.9282], ["O", 0.1638, 0.0524, 0.7997], ["O", 0.6297, 0.9921, 0.7402], ["Zr", 0.5269, 0.4239, 0.8622], ["Al", 0.7561, 0.023, 0.7097], ["O", 0.8207, 0.1683, 0.6829], ["Al", 0.0307, 0.5134, 0.8762], ["O", 0.0248, 0.0063, 0.6839], ["Al", 0.1, 0.4545, 0.9365], ["O", 0.0342, 0.9411, 0.7467], ["O", 0.9863, 0.4387, 0.7366], ["Al", 0.96, 0.3651, 0.774], ["O", 0.8292, 0.1602, 0.9633], ["Zr", 0.5791, 0.6618, 0.9271], ["O", 0.5515, 0.5195, 0.7602], ["Zr", 0.6736, 0.0227, 0.9356], ["Zr", 0.177, 0.6135, 0.7156], ["O", 0.2284, 0.2505, 0.7379], ["O", 0.4927, 0.9901, 0.9618], ["O", 0.9816, 0.4936, 0.96], ["Zr", 0.8181, 0.4531, 0.7131], ["O", 0.7103, 0.5567, 0.8359], ["O", 0.6361, 0.1569, 0.9088], ["Zr", 0.9135, 0.7161, 0.8529], ["O", 0.1017, 0.3287, 0.7854], ["O", 0.9997, 0.9896, 0.9608], ["Al", 0.1988, 0.3537, 0.8208], ["Zr", 0.403, 0.1516, 0.7982], ["O", 0.4864, 0.4947, 0.6858], ["O", 0.1575, 0.8245, 0.6817], ["O", 0.5279, 0.6116, 0.8783], ["O", 0.9941, 0.3532, 0.9037], ["O", 0.3658, 0.0018, 0.9066], ["O", 0.3456, 0.3158, 0.8292], ["Zr", 0.7318, 0.5476, 0.783], ["O", 0.8193, 0.9457, 0.7879], ["O", 0.9206, 0.3566, 0.8496], ["O", 0.6974, 0.8657, 0.6859], ["O", 0.1622, 0.3269, 0.6835], ["O", 0.1604, 0.3622, 0.9602], ["O", 0.2395, 0.5141, 0.8379], ["O", 0.2778, 0.8266, 0.794], ["O", 0.5925, 0.3392, 0.7976], ["O", 0.5508, 0.0827, 0.8104], ["O", 0.8158, 0.8433, 0.8528], ["O", 0.1727, 0.6089, 0.9084], ["O", 0.6628, 0.337, 0.9607], ["Zr", 0.6507, 0.9779, 0.7855], ["O", 0.9327, 0.1105, 0.7309], ["Zr", 0.9978, 0.8106, 0.7095], ["O", 0.3317, 0.0473, 0.8424], ["O", 0.0643, 0.8985, 0.8797], ["O", 0.3323, 0.6707, 0.9612], ["Al", 0.095, 0.1736, 0.7078], ["Zr", 0.1926, 0.1102, 0.861], ["O", 0.4141, 0.8381, 0.8646], ["O", 0.0016, 0.513, 0.6815], ["O", 0.8437, 0.6226, 0.7408], ["Zr", 0.1167, 0.8507, 0.7787], ["O", 0.7828, 0.7205, 0.9125], ["O", 0.3535, 0.1672, 0.6848], ["O", 0.8416, 0.664, 0.9646], ["O", 0.6721, 0.8352, 0.962], ["O", 0.3018, 0.5695, 0.7416], ["Zr", 0.4767, 0.2129, 0.9268], ["O", 0.9366, 0.7367, 0.8041], ["Zr", 0.627, 0.8268, 0.859], ["O", 0.6013, 0.4356, 0.9102], ["O", 0.7078, 0.0612, 0.8537], ["O", 0.5076, 0.5182, 0.9619], ["O", 0.1259, 0.7531, 0.7376]]}, "structure_after_r2scan": {"lattice_angstrom": [[9.228, 5.328, 0.0], [-9.228, 5.328, 0.0], [0.0, 0.0, 42.517]], "sites_fractional": [["Si", 0.002, 0.5024, 0.6428], ["Si", 0.1693, 0.8344, 0.6426], ["Si", 0.0042, 0.0027, 0.6435], ["Si", 0.1671, 0.3347, 0.6449], ["Si", 0.3336, 0.6678, 0.644], ["Si", 0.3396, 0.1681, 0.6459], ["Si", 0.4974, 0.499, 0.6468], ["Si", 0.6723, 0.8382, 0.6471], ["Si", 0.5019, 0.0004, 0.6444], ["Si", 0.6661, 0.3313, 0.6425], ["Si", 0.8313, 0.6618, 0.6435], ["Si", 0.8322, 0.1677, 0.6443], ["C", 0.168, 0.6679, 0.6285], ["C", 0.3356, 0.0014, 0.6296], ["C", 0.1715, 0.1689, 0.6306], ["C", 0.3334, 0.5002, 0.6303], ["C", 0.5033, 0.834, 0.6308], ["C", 0.5008, 0.3355, 0.63], ["C", 0.6658, 0.667, 0.6318], ["C", 0.8369, 0.0023, 0.6299], ["C", 0.6666, 0.1659, 0.6287], ["C", 0.8334, 0.4986, 0.6288], ["C", 0.9988, 0.8326, 0.6298], ["C", 0.0006, 0.3341, 0.63], ["Si", 0.167, 0.6668, 0.5848], ["Si", 0.3341, 0.0006, 0.5854], ["Si", 0.168, 0.1673, 0.5857], ["Si", 0.3334, 0.4997, 0.5858], ["Si", 0.501, 0.8335, 0.5859], ["Si", 0.4995, 0.3337, 0.5856], ["Si", 0.6659, 0.6667, 0.5863], ["Si", 0.8337, 0.0002, 0.5856], ["Si", 0.6665, 0.1662, 0.585], ["Si", 0.8331, 0.4995, 0.5848], ["Si", 0.9993, 0.8331, 0.5852], ["Si", 0.0001, 0.3333, 0.5854], ["C", 0.1667, 0.5, 0.5706], ["C", 0.3333, 0.8333, 0.5706], ["C", 0.1667, 1.0, 0.5706], ["C", 0.3333, 0.3333, 0.5706], ["C", 0.5, 0.6667, 0.5706], ["C", 0.5, 0.1667, 0.5706], ["C", 0.6667, 0.5, 0.5706], ["C", 0.8333, 0.8333, 0.5706], ["C", 0.6667, 1.0, 0.5706], ["C", 0.8333, 0.3333, 0.5706], ["C", 0.0, 0.6667, 0.5706], ["C", 0.0, 0.1667, 0.5706], ["Si", 0.1667, 0.5, 0.5261], ["Si", 0.3333, 0.8333, 0.5261], ["Si", 0.1667, 1.0, 0.5261], ["Si", 0.3333, 0.3333, 0.5261], ["Si", 0.5, 0.6667, 0.5261], ["Si", 0.5, 0.1667, 0.5261], ["Si", 0.6667, 0.5, 0.5261], ["Si", 0.8333, 0.8333, 0.5261], ["Si", 0.6667, 1.0, 0.5261], ["Si", 0.8333, 0.3333, 0.5261], ["Si", 0.0, 0.6667, 0.5261], ["Si", 0.0, 0.1667, 0.5261], ["C", 0.1667, 0.6667, 0.5113], ["C", 0.3333, 0.0, 0.5113], ["C", 0.1667, 0.1667, 0.5113], ["C", 0.3333, 0.5, 0.5113], ["C", 0.5, 0.8333, 0.5113], ["C", 0.5, 0.3333, 0.5113], ["C", 0.6667, 0.6667, 0.5113], ["C", 0.8333, 0.0, 0.5113], ["C", 0.6667, 0.1667, 0.5113], ["C", 0.8333, 0.5, 0.5113], ["C", 0.0, 0.8333, 0.5113], ["C", 0.0, 0.3333, 0.5113], ["Si", 0.1667, 0.6667, 0.4669], ["Si", 0.3333, 0.0, 0.4669], ["Si", 0.1667, 0.1667, 0.4669], ["Si", 0.3333, 0.5, 0.4669], ["Si", 0.5, 0.8333, 0.4669], ["Si", 0.5, 0.3333, 0.4669], ["Si", 0.6667, 0.6667, 0.4669], ["Si", 0.8333, 0.0, 0.4669], ["Si", 0.6667, 0.1667, 0.4669], ["Si", 0.8333, 0.5, 0.4669], ["Si", 0.0, 0.8333, 0.4669], ["Si", 0.0, 0.3333, 0.4669], ["C", 1.0, 0.5, 0.4522], ["C", 0.1667, 0.8333, 0.4522], ["C", 0.0, 0.0, 0.4522], ["C", 0.1667, 0.3333, 0.4522], ["C", 0.3333, 0.6667, 0.4522], ["C", 0.3333, 0.1667, 0.4522], ["C", 0.5, 0.5, 0.4522], ["C", 0.6667, 0.8333, 0.4522], ["C", 0.5, 1.0, 0.4522], ["C", 0.6667, 0.3333, 0.4522], ["C", 0.8333, 0.6667, 0.4522], ["C", 0.8333, 0.1667, 0.4522], ["Si", 1.0, 0.5, 0.4077], ["Si", 0.1667, 0.8333, 0.4077], ["Si", 0.0, 0.0, 0.4077], ["Si", 0.1667, 0.3333, 0.4077], ["Si", 0.3333, 0.6667, 0.4077], ["Si", 0.3333, 0.1667, 0.4077], ["Si", 0.5, 0.5, 0.4077], ["Si", 0.6667, 0.8333, 0.4077], ["Si", 0.5, 1.0, 0.4077], ["Si", 0.6667, 0.3333, 0.4077], ["Si", 0.8333, 0.6667, 0.4077], ["Si", 0.8333, 0.1667, 0.4077], ["C", 0.1667, 0.6667, 0.3928], ["C", 0.3333, 0.0, 0.3928], ["C", 0.1667, 0.1667, 0.3928], ["C", 0.3333, 0.5, 0.3928], ["C", 0.5, 0.8333, 0.3928], ["C", 0.5, 0.3333, 0.3928], ["C", 0.6667, 0.6667, 0.3928], ["C", 0.8333, 0.0, 0.3928], ["C", 0.6667, 0.1667, 0.3928], ["C", 0.8333, 0.5, 0.3928], ["C", 0.0, 0.8333, 0.3928], ["C", 0.0, 0.3333, 0.3928], ["H", 0.1667, 0.6667, 0.3677], ["H", 0.3333, 0.0, 0.3677], ["H", 0.1667, 0.1667, 0.3677], ["H", 0.3333, 0.5, 0.3677], ["H", 0.5, 0.8333, 0.3677], ["H", 0.5, 0.3333, 0.3677], ["H", 0.6667, 0.6667, 0.3677], ["H", 0.8333, 0.0, 0.3677], ["H", 0.6667, 0.1667, 0.3677], ["H", 0.8333, 0.5, 0.3677], ["H", 0.0, 0.8333, 0.3677], ["H", 0.0, 0.3333, 0.3677], ["Si", 0.9929, 0.4962, 0.9996], ["Si", 0.1665, 0.8298, 0.9988], ["Si", 0.9994, 0.998, 0.9993], ["Si", 0.1639, 0.3371, 0.9982], ["Si", 0.3334, 0.6649, 0.9997], ["Si", 0.3305, 0.166, 0.0004], ["Si", 0.4998, 0.5004, 0.0006], ["Si", 0.6667, 0.8319, 0.001], ["Si", 0.4951, 0.9973, 0.0012], ["Si", 0.6623, 0.3306, 0.0005], ["Si", 0.8356, 0.6676, 0.002], ["Si", 0.8325, 0.1655, 0.0014], ["C", 0.164, 0.6625, 0.0138], ["C", 0.3299, 0.9983, 0.0148], ["C", 0.1642, 0.1685, 0.0132], ["C", 0.3326, 0.4991, 0.0144], ["C", 0.4989, 0.8322, 0.015], ["C", 0.4979, 0.3327, 0.0149], ["C", 0.6671, 0.6665, 0.0153], ["C", 0.8334, 0.9985, 0.0149], ["C", 0.6637, 0.1649, 0.0149], ["C", 0.8295, 0.4971, 0.0152], ["C", 0.0028, 0.8341, 0.0148], ["C", 0.9978, 0.3332, 0.0148], ["Si", 0.166, 0.6656, 0.0587], ["Si", 0.3323, 0.9993, 0.0591], ["Si", 0.166, 0.1673, 0.0585], ["Si", 0.3329, 0.4996, 0.0589], ["Si", 0.4997, 0.8329, 0.0593], ["Si", 0.4996, 0.3333, 0.0592], ["Si", 0.6666, 0.6667, 0.0595], ["Si", 0.8335, 0.9995, 0.0592], ["Si", 0.666, 0.1665, 0.0593], ["Si", 0.8326, 0.499, 0.0594], ["Si", 0.0012, 0.8339, 0.0591], ["Si", 1.0, 0.3336, 0.0591], ["C", 0.1667, 0.5, 0.0739], ["C", 0.3333, 0.8333, 0.0739], ["C", 0.1667, 1.0, 0.0739], ["C", 0.3333, 0.3333, 0.0739], ["C", 0.5, 0.6667, 0.0739], ["C", 0.5, 0.1667, 0.0739], ["C", 0.6667, 0.5, 0.0739], ["C", 0.8333, 0.8333, 0.0739], ["C", 0.6667, 1.0, 0.0739], ["C", 0.8333, 0.3333, 0.0739], ["C", 0.0, 0.6667, 0.0739], ["C", 0.0, 0.1667, 0.0739], ["Si", 0.1667, 0.5, 0.1184], ["Si", 0.3333, 0.8333, 0.1184], ["Si", 0.1667, 1.0, 0.1184], ["Si", 0.3333, 0.3333, 0.1184], ["Si", 0.5, 0.6667, 0.1184], ["Si", 0.5, 0.1667, 0.1184], ["Si", 0.6667, 0.5, 0.1184], ["Si", 0.8333, 0.8333, 0.1184], ["Si", 0.6667, 1.0, 0.1184], ["Si", 0.8333, 0.3333, 0.1184], ["Si", 0.0, 0.6667, 0.1184], ["Si", 0.0, 0.1667, 0.1184], ["C", 0.1667, 0.6667, 0.1333], ["C", 0.3333, 0.0, 0.1333], ["C", 0.1667, 0.1667, 0.1333], ["C", 0.3333, 0.5, 0.1333], ["C", 0.5, 0.8333, 0.1333], ["C", 0.5, 0.3333, 0.1333], ["C", 0.6667, 0.6667, 0.1333], ["C", 0.8333, 0.0, 0.1333], ["C", 0.6667, 0.1667, 0.1333], ["C", 0.8333, 0.5, 0.1333], ["C", 0.0, 0.8333, 0.1333], ["C", 0.0, 0.3333, 0.1333], ["Si", 0.1667, 0.6667, 0.1777], ["Si", 0.3333, 0.0, 0.1777], ["Si", 0.1667, 0.1667, 0.1777], ["Si", 0.3333, 0.5, 0.1777], ["Si", 0.5, 0.8333, 0.1777], ["Si", 0.5, 0.3333, 0.1777], ["Si", 0.6667, 0.6667, 0.1777], ["Si", 0.8333, 0.0, 0.1777], ["Si", 0.6667, 0.1667, 0.1777], ["Si", 0.8333, 0.5, 0.1777], ["Si", 0.0, 0.8333, 0.1777], ["Si", 0.0, 0.3333, 0.1777], ["C", 1.0, 0.5, 0.1923], ["C", 0.1667, 0.8333, 0.1923], ["C", 0.0, 0.0, 0.1923], ["C", 0.1667, 0.3333, 0.1923], ["C", 0.3333, 0.6667, 0.1923], ["C", 0.3333, 0.1667, 0.1923], ["C", 0.5, 0.5, 0.1923], ["C", 0.6667, 0.8333, 0.1923], ["C", 0.5, 1.0, 0.1923], ["C", 0.6667, 0.3333, 0.1923], ["C", 0.8333, 0.6667, 0.1923], ["C", 0.8333, 0.1667, 0.1923], ["Si", 1.0, 0.5, 0.2369], ["Si", 0.1667, 0.8333, 0.2369], ["Si", 0.0, 0.0, 0.2369], ["Si", 0.1667, 0.3333, 0.2369], ["Si", 0.3333, 0.6667, 0.2369], ["Si", 0.3333, 0.1667, 0.2369], ["Si", 0.5, 0.5, 0.2369], ["Si", 0.6667, 0.8333, 0.2369], ["Si", 0.5, 1.0, 0.2369], ["Si", 0.6667, 0.3333, 0.2369], ["Si", 0.8333, 0.6667, 0.2369], ["Si", 0.8333, 0.1667, 0.2369], ["C", 0.1667, 0.6667, 0.2517], ["C", 0.3333, 0.0, 0.2517], ["C", 0.1667, 0.1667, 0.2517], ["C", 0.3333, 0.5, 0.2517], ["C", 0.5, 0.8333, 0.2517], ["C", 0.5, 0.3333, 0.2517], ["C", 0.6667, 0.6667, 0.2517], ["C", 0.8333, 0.0, 0.2517], ["C", 0.6667, 0.1667, 0.2517], ["C", 0.8333, 0.5, 0.2517], ["C", 0.0, 0.8333, 0.2517], ["C", 0.0, 0.3333, 0.2517], ["H", 0.1667, 0.6667, 0.2769], ["H", 0.3333, 0.0, 0.2769], ["H", 0.1667, 0.1667, 0.2769], ["H", 0.3333, 0.5, 0.2769], ["H", 0.5, 0.8333, 0.2769], ["H", 0.5, 0.3333, 0.2769], ["H", 0.6667, 0.6667, 0.2769], ["H", 0.8333, 0.0, 0.2769], ["H", 0.6667, 0.1667, 0.2769], ["H", 0.8333, 0.5, 0.2769], ["H", 0.0, 0.8333, 0.2769], ["H", 0.0, 0.3333, 0.2769], ["Zr", 0.7212, 0.2683, 0.8214], ["O", 0.5094, 0.0108, 0.6828], ["Zr", 0.9368, 0.9178, 0.9179], ["O", 0.0699, 0.6414, 0.8483], ["O", 0.6656, 0.3266, 0.6811], ["Zr", 0.905, 0.1609, 0.8735], ["O", 0.3769, 0.0694, 0.7522], ["O", 0.3376, 0.1689, 0.9622], ["O", 0.5811, 0.2529, 0.8569], ["Zr", 0.3787, 0.4357, 0.7271], ["O", 0.838, 0.6493, 0.6826], ["O", 0.0556, 0.1141, 0.8961], ["O", 0.8592, 0.4383, 0.7929], ["O", 0.3183, 0.6638, 0.6819], ["O", 0.6617, 0.3178, 0.7396], ["O", 0.178, 0.8199, 0.9603], ["Zr", 0.7809, 0.5136, 0.9323], ["Zr", 0.4984, 0.1463, 0.7135], ["Zr", 0.2659, 0.7, 0.8287], ["O", 0.8798, 0.5437, 0.8908], ["O", 0.5115, 0.8164, 0.9129], ["O", 0.5139, 0.7762, 0.814], ["O", 0.799, 0.1765, 0.788], ["Zr", 0.4865, 0.035, 0.8673], ["Zr", 0.0009, 0.0797, 0.7743], ["O", 0.0444, 0.1674, 0.8385], ["O", 0.7934, 0.9836, 0.9053], ["O", 0.3444, 0.2189, 0.8897], ["Zr", 0.2982, 0.7884, 0.9282], ["O", 0.1429, 0.0226, 0.7985], ["O", 0.62, 0.9883, 0.739], ["Zr", 0.5036, 0.3999, 0.8634], ["Al", 0.7457, 0.0157, 0.7087], ["O", 0.8243, 0.1636, 0.6824], ["Al", 0.0087, 0.4922, 0.8769], ["O", 0.0217, 0.0069, 0.6833], ["Al", 0.0793, 0.4339, 0.9364], ["O", 0.0214, 0.927, 0.7458], ["O", 0.9781, 0.4287, 0.7371], ["Al", 0.942, 0.3459, 0.7739], ["O", 0.8245, 0.1585, 0.9631], ["Zr", 0.5546, 0.6558, 0.928], ["O", 0.5343, 0.4973, 0.7589], ["Zr", 0.6673, 0.0178, 0.9362], ["Zr", 0.1738, 0.6021, 0.7157], ["O", 0.2102, 0.2327, 0.7375], ["O", 0.4893, 0.9922, 0.9621], ["O", 0.9725, 0.4845, 0.9603], ["Zr", 0.8204, 0.4596, 0.7136], ["O", 0.6841, 0.5241, 0.8361], ["O", 0.6236, 0.1427, 0.9082], ["Zr", 0.8853, 0.6911, 0.8535], ["O", 0.0828, 0.3075, 0.7853], ["O", 0.9957, 0.9867, 0.961], ["Al", 0.1815, 0.3348, 0.8208], ["Zr", 0.3808, 0.1132, 0.7973], ["O", 0.4838, 0.4905, 0.6852], ["O", 0.1646, 0.8337, 0.6809], ["O", 0.5027, 0.5901, 0.8795], ["O", 0.9783, 0.3331, 0.9036], ["O", 0.3515, 0.9828, 0.907], ["O", 0.3229, 0.293, 0.8306], ["Zr", 0.7073, 0.5154, 0.7819], ["O", 0.8069, 0.9322, 0.7866], ["O", 0.8997, 0.3353, 0.8502], ["O", 0.6932, 0.8608, 0.6851], ["O", 0.1602, 0.3269, 0.6838], ["O", 0.1572, 0.3596, 0.9603], ["O", 0.2248, 0.5007, 0.8353], ["O", 0.2481, 0.8176, 0.794], ["O", 0.5669, 0.3069, 0.7971], ["O", 0.5336, 0.0554, 0.8109], ["O", 0.787, 0.815, 0.8526], ["O", 0.1571, 0.5903, 0.9089], ["O", 0.6555, 0.33, 0.9611], ["Zr", 0.6368, 0.9604, 0.7842], ["O", 0.9186, 0.0986, 0.731], ["Zr", 0.0023, 0.8146, 0.7072], ["O", 0.3116, 0.0217, 0.8434], ["O", 0.0383, 0.874, 0.8801], ["O", 0.3418, 0.6696, 0.9609], ["Al", 0.0782, 0.1698, 0.7074], ["Zr", 0.1749, 0.088, 0.861], ["O", 0.3922, 0.8138, 0.8633], ["O", 0.0012, 0.5113, 0.6816], ["O", 0.8449, 0.6233, 0.7435], ["Zr", 0.0718, 0.8117, 0.7775], ["O", 0.7555, 0.7024, 0.9135], ["O", 0.3584, 0.17, 0.6847], ["O", 0.8482, 0.6679, 0.964], ["O", 0.6647, 0.8318, 0.9619], ["O", 0.2933, 0.5516, 0.7416], ["Zr", 0.4648, 0.1951, 0.9273], ["O", 0.9028, 0.709, 0.8055], ["Zr", 0.5985, 0.7994, 0.8572], ["O", 0.585, 0.4106, 0.9095], ["O", 0.6893, 0.0356, 0.8544], ["O", 0.5109, 0.5132, 0.962], ["O", 0.1171, 0.7402, 0.7356]]}, "definitions": "The barrier for holes is the channel's valence edge less the insulator's, and that for electrons is the insulator's conduction edge less the channel's. By our own rule, the glass's valence edge passes over one filled level for every 20 anions, which in oxides usually puts it 0.2 to 0.7 eV under the highest, and with nitrogen can put it further. Its conduction edge passes over up to as many empty levels that are spread over fewer than ten atoms.", "run_times": ["r²SCAN and HSE06 on the channel's crystal (8 atoms): 8 s on 16 vCPUs (Intel Xeon).", "melt, quench and vibrations of the glass with PET-MAD, 6 runs (116 atoms): 927 to 3,151 s each on 4 vCPUs (AMD EPYC, Intel Xeon).", "r²SCAN relaxation of the glass in the DFT code, 6 runs (116 atoms): 116 to 660 s each on 16 vCPUs (AMD EPYC, Intel Xeon).", "levels of the glass in the DFT code, once with HSE06 and twice with dielectric-dependent PBE0, 6 runs (116 atoms): 345 to 671 s each on 16 vCPUs (AMD EPYC, Intel Xeon).", "melt and quench of the insulator on the channel with PET-MAD, 10 runs (267 atoms): 910 to 1,683 s each on 16 vCPUs (AMD EPYC, Intel Xeon).", "r²SCAN relaxation of the stack in the DFT code, 10 runs (363 atoms): 158 to 674 s each on 16 vCPUs (AMD EPYC, Intel Xeon)."]}